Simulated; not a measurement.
{"step": "AlH(CH3)2I* → Al(CH3)2I* + H*", "face": "θ-CuAl₂(101)", "about": "Part of a network of reactions for the thermal atomic layer deposition of CuAl2 on itself. The slab was cut from the crystal at rev-vdW-DF2's lattice (a = 6.044, c = 4.870 Å), and is 6.3 Å thick, with its lowest 42% of atoms held and Al and Cu outermost. In rev-vdW-DF2 its surface energy is 20% above that of the lowest face that was tried, (001), at chemical potentials midway between those of the film's equilibria with its two neighbouring solids. In rev-vdW-DF2's tests of this slab with Cl, CO and an adatom, a finer k-mesh than the energies' moved an energy of adsorption by up to 0.03 eV (2.5%), a wider cell (where the site was the same) by 0.01 eV (1.1%), and more held layers by 0.11 eV (10.4%), where the percentages are of those energies' mean size. By rev-vdW-DF2's static energies this ending would take up more Al even at the film's Al-poor limit, so a lone fragment here binds to a face that would probably be partly covered. The film is taken to be this form of the crystal, though it may grow in another, or be amorphous.", "method": "Plane-wave PAW DFT in our DFT code. rev-vdW-DF2 made the structures and vibrations, from starts that learned potentials proposed, and r²SCAN+rVV10, optB88-vdW and RPBE are single points on those structures. optB88-vdW is close kin to rev-vdW-DF2, so their agreement shows little, and RPBE has no dispersion, so it binds large fragments too weakly. A star marks what is adsorbed. Each fragment is alone in its cell on a clean face, where a film that grows is crowded and rough. Energies are electronic, with no zero-point energy unless they say so. The slab is Al48Cu24, with its lowest 30 atoms held, in a cell of 1.41 nm² by 25 Å, with a dipole correction. Its k-mesh is 2×2 shifted for structures and 3×3 shifted for energies, which are extrapolated from a Gaussian smearing of 0.2 eV. Each energy had a search for lower electronic states. rev-vdW-DF2's also tested for a magnet, and the other methods have spin only where it found one. Wavenumbers are with the slab held still, so by the reduced mass the stretch of a bond to one of its atoms is too low, by up to about half where that atom is much the lighter. Reactants and products are each at their lowest found, and apart, from runs that aren't among those timed here. Atoms count as bonded within 1.22 times the sum of their covalent radii plus 0.1 Å, and hollows of different stacking aren't told apart.", "search": "The learned potential PET-MAD began 18 scans and 40 guesses with the bonds half made, and refined the lowest, which it also tried at 24 other places. Another learned potential climbed from 32 copies of the lowest tops. A second search began from a low pose of AlH(CH3)2I* that DFT had relaxed, and DFT also tried pulling that apart. DFT tried 2 of the lowest paths, and a lower one may exist. Moves between sites and conformers are taken to be faster than the step. One calculator jumped between all these structures, which is the likely cause of any warning on its trajectory's energy.", "known_errors": ["Against 15 barriers of small molecules on Ru, Rh, Ir and NiAl, derived from measurements (three are those of functionals that match molecular beams, one of them RPBE), the mean absolute error was 0.41 eV (46% of the mean size) in rev-vdW-DF2, 0.50 (55%) in r²SCAN+rVV10, 0.35 (39%) in optB88-vdW and 0.16 (18%) in RPBE. On average rev-vdW-DF2 put the 7 from the gas 0.56 eV (77%) too low, the 5 splittings on the surface 0.29 eV (31%) too low and the 3 recombinations 0.28 eV (22%) too high. In rev-vdW-DF2, 29 differences between them of over 0.2 eV (0.87 on average) were 58% off, and 86% had the right sign. So rev-vdW-DF2 missed our pass mark (0.2 eV and 25%, with differences under 50% off and 85% right in sign). RPBE met it. Trends between faces are barely tested. No measured case had a halogen, a precursor or a large ligand, or was on Mo or a silicide.", "In all 26 whole reactions that were checked against tabulated enthalpies (of metal halides, carbonyls and RuO₄), all four methods put the way from the gaseous precursor to the film too far uphill, by a mean 1.6 to 1.9 eV a molecule (47% to 57% of the mean size). Their spread doesn't show this error, and how it's shared among the steps is unknown.", "A random 162 steps were searched again on PET-MAD alone, about three times as hard and from another seed. In rev-vdW-DF2 its top was over 0.1 eV lower (about 14% of a typical barrier) in 24, and that much higher in 11. Only 10 of the lower ones were converged saddles that lead to the products, and those were at most 0.5 eV lower.", "As a test of the program alone, VASP made r²SCAN+rVV10 single points on the same structures for 1099 steps of smaller fragments without spin. Its barriers differed from our DFT code's by a mean 0.004 eV (0.6% of their mean size), and by at most 0.03."], "outcome": "In DFT a rough band between a minimum of the reactants and one of the products showed no saddle above both, so the top is the highest minimum on it.", "top_above_the_reactants_eV": {"rev-vdW-DF2": 0.34, "r²SCAN+rVV10": 0.41, "optB88-vdW": 0.29, "RPBE": 0.33, "range": "0.12 eV, 35% of their mean size (0.12 eV without RPBE)"}, "reaction_energy_eV": {"rev-vdW-DF2": 0.01, "r²SCAN+rVV10": 0.05, "optB88-vdW": 0.02, "RPBE": 0.0, "range": "0.05 eV, of values near zero (0.04 eV without RPBE)", "signs": "too near zero to tell"}, "rates": {"about": "By transition-state theory, at kT/h over the highest in free energy of the top and the two sides, with no tunnelling, diffusion or count of equivalent paths. Where two fragments meet, a constant is per site, and is to be multiplied by both coverages. The adsorbate's atoms vibrate harmonically on a rigid slab, with imaginary modes and those under 50 cm⁻¹ raised to that, which understates the entropy of what is loosely bound.", "°C": [200, 300, 400], "forward": {"rev-vdW-DF2_zero_point_change_to_the_top_eV": 0.01, "rev-vdW-DF2_prefactor_over_the_top_at_300_°C_per_s": "2.4e+13", "log10_rate_constant_per_s": {"rev-vdW-DF2": [9.6, 10.3, 10.9], "r²SCAN+rVV10": [8.8, 9.7, 10.3], "optB88-vdW": [10.1, 10.8, 11.2], "RPBE": [9.7, 10.4, 10.9], "range": [1.3, 1.1, 0.9], "range_without_RPBE": [1.3, 1.1, 0.9]}}, "backward": {"rev-vdW-DF2_zero_point_change_to_the_top_eV": 0.0, "rev-vdW-DF2_prefactor_over_the_top_at_300_°C_per_s": "3.4e+13", "log10_rate_constant_per_s": {"rev-vdW-DF2": [9.9, 10.6, 11.1], "r²SCAN+rVV10": [9.5, 10.3, 10.9], "optB88-vdW": [10.5, 11.1, 11.5], "RPBE": [9.9, 10.6, 11.1], "range": [1.0, 0.8, 0.6], "range_without_RPBE": [1.0, 0.8, 0.6]}}}, "in_rev-vdW-DF2": {"apart": {"AlH(CH3)2I*": "Al to 1 Al and 1 Cu; H to 1 Al and 1 Cu; I to 1 Al and 1 Cu", "Al(CH3)2I*": "Al to 1 Al and 1 Cu; I to 1 Al and 1 Cu", "H*": "H to 1 Al and 1 Cu"}, "along_the_path": {"before": {"eV_against_the_top_on_the_structures_mesh": 0.0, "parting_Al1–H10_Å": 1.95, "bonded": "Al to 1 Al and 1 Cu; H to 1 Al; I to 1 Al"}, "top": {"eV_against_the_top_on_the_structures_mesh": 0.0, "parting_Al1–H10_Å": 1.95, "bonded": "Al to 1 Al and 1 Cu; H to 1 Al; I to 1 Al"}, "after": {"eV_against_the_top_on_the_structures_mesh": -0.28, "parting_Al1–H10_Å": 3.86, "bonded": "Al to 1 Cu; H to 1 Al and 1 Cu; I to 1 Al"}}, "at_the_top": {"bonds_to_the_slab_Å": {"Al1–Al(s)": [2.67], "Al1–Cu(s)": [2.76], "H10–Al(s)": [1.67], "I11–Al(s)": [2.63]}, "own_bonds_Å": {"Al1–C2": 1.97, "Al1–C6": 1.97, "Al1–H10": 1.95, "Al1–I11": 3.01}, "bader_charge_e": -0.81, "bader_charges_e": {"Al1": 2.08, "C2": -0.71, "C6": -0.71, "I11": -0.64}, "work_function_eV": {"clean": 4.6, "with_it": 4.6}, "d_band_centre_of_the_bonded_atoms_when_clean_eV": -3.3, "largest_move_of_a_slab_atom_Å": 0.23, "wavenumbers_cm-1": "7i 15 32 37 83 95 97 112 125 126 156 210 523 539 590 627 651 675 689 709 1171 1177 1394 1395 1398 1399 1531 2923 2925 2991 3000 3004 3013", "structure_Å": "Al1 0.00 0.00 2.19; C2 1.56 1.01 2.87; H3 1.67 0.82 3.95; H4 1.46 2.09 2.73; H5 2.49 0.69 2.38; C6 -1.20 -1.18 3.21; H7 -2.11 -1.45 2.66; H8 -1.52 -0.69 4.15; H9 -0.68 -2.11 3.48; H10 0.99 -1.45 1.35; I11 -1.95 2.29 2.35; Cu(s) -0.97 0.82 -0.26; Al(s) 0.60 -1.00 -0.22; Al(s) -2.43 3.08 -0.12"}}, "doubts": ["Some of these results are doubtful; see the notes after them."], "notes_on_the_results": {"doubts": ["AlH(CH3)2I* is 0.22 eV higher in rev-vdW-DF2 in the lowest pose found with no bond past the usual limit."]}, "run_times": ["a search for a fragment's poses with the learned potential PET-MAD (83 atoms): 919 s on 16 vCPUs (Intel Xeon).", "a search for a step's saddles with the learned potential PET-MAD, 2 runs (83 atoms): 777 to 1,310 s each on 16 vCPUs (AMD EPYC, Intel Xeon).", "rev-vdW-DF2 search for a saddle and its ends in our DFT code, with the learned potential PET-MAD choosing the steps, 4 runs (83 atoms): 518 to 2,236 s each on 16 vCPUs (AMD EPYC, Intel Xeon).", "rev-vdW-DF2 relaxation of a slab in our DFT code (72 atoms): 53 s on 16 vCPUs (Intel Xeon).", "rev-vdW-DF2 single point on a slab in our DFT code, with a search for lower electronic states, 3 runs (72 to 83 atoms): 18 to 295 s each on 16 vCPUs (AMD EPYC, Intel Xeon).", "r²SCAN+rVV10 single point on a slab in our DFT code, with a search for lower electronic states, 2 runs (72 to 83 atoms): 322 to 517 s each on 16 vCPUs (Intel Xeon).", "optB88-vdW single point on a slab in our DFT code, with a search for lower electronic states, 2 runs (72 to 83 atoms): 32 to 76 s each on 16 vCPUs (AMD EPYC, Intel Xeon).", "RPBE single point on a slab in our DFT code, with a search for lower electronic states, 2 runs (72 to 83 atoms): 27 to 55 s each on 16 vCPUs (AMD EPYC, Intel Xeon).", "searches for saddles and their ends with a learned potential, and not DFT (83 atoms): 36 s on one shared H100.", "rev-vdW-DF2 force constants of an adsorbate by finite differences in our DFT code, 2 runs (83 atoms): 770 to 1,101 s each on 16 vCPUs (AMD EPYC, Intel Xeon)."]}